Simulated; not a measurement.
{"material": "amorphous SiO₂/largely crystalline HfO₂ with an oxide layer of 50% Sn and 50% Te", "family": "dipole layers between amorphous silica and largely crystalline hafnia", "design": {"dopant": "Sn", "codopant": "Te", "share": 50}, "added_cations_1e14_per_cm2": {"Sn": 3.63, "Te": 3.63}, "method": "Learned potentials made this structure. NEP89 quenched the two films, and PET-MAD relaxed them, and then, with every mass set to 25 u, melted the middle of the stack at 5000 K, held it at 3200 K for 4.5 ps, cooled it to 1400 K in 9 ps and then to 100 K, and relaxed it. r²SCAN at 500 eV (PAW, Γ point, dipole correction) then relaxed it for up to 12 steps, towards 0.12 eV/Å. Atoms tagged 0 stayed where the potentials put them, and those tagged 2 moved as one body. The undoped stacks' and crystalline oxides' values were calculated beforehand in the DFT code, with the same PAW files. A threshold shift is the vacuum step of a blank, which is the same stack with a layer of HfO₂, less this stack's.", "check_against_measurements": "This method missed its check: for six elements, differences between mean shifts were 0.32 V off, where 0.25 was allowed and predicting no change gives 0.44. That supports a large change's direction, and not its size. The other quantities are unchecked. No measured shift was compared for Sn. No measured shift was compared for Te.", "limits": "There is no silicon channel, gate metal or fixed charge, and the layer was put at the interface by hand. The potentials have no explicit long-range electrostatics. PET-MAD's energies favour large dipoles more than r²SCAN's do, so it probably exaggerates differences between layers. The slab's free faces can set its gap. The melt's height is fixed by an assumed volume for each oxide, which the added thickness mostly repeats.", "note": "This is one small glass. Its step scatters from glass to glass by 0.6 to 1.2 V, depending on the layer, so only the mean of many is a prediction. A state's shares are as the DFT code divides it among the atoms, and another division would give other shares.", "zero_of_the_shifts": "The blank only adds HfO₂ to HfO₂, which should shift nothing, yet its vacuum step lies 0.26 ± 0.05 V from that of the stack with no layer, for an unknown cause. So the zero of these shifts is unsure by about that much, and those from the blank were mostly more negative than the measured ones.", "threshold_shift_of_all_cells_V": {"mean": -0.39, "standard_error": 0.078, "cells": 126, "mean_from_the_stack_with_no_layer": -0.134}, "r2SCAN": {"vacuum_step_hafnia_less_silica_eV": -0.359, "slab_gap_eV": 2.683, "highest_filled_state_shares": {"O": 0.95, "Si": 0.0, "Hf": 0.05, "Sn": 0.0, "Te": 0.0}, "lowest_empty_state_shares": {"O": 0.42, "Si": 0.02, "Hf": 0.01, "Sn": 0.01, "Te": 0.54}, "threshold_shift_V": -1.036, "largest_force_left_eV_per_angstrom": 0.042, "dopants": {"Sn": {"effective_coordination_number": 5.08, "oxygen_bond_angstrom": 2.028, "share_of_its_oxygens_on_Si": 0.56, "share_of_its_oxygens_on_Hf": 0.33}, "Te": {"effective_coordination_number": 3.01, "oxygen_bond_angstrom": 1.903, "share_of_its_oxygens_on_Si": 0.25, "share_of_its_oxygens_on_Hf": 0.58}}, "Si_O_Si_bridges": 41, "oxygens_on_one_Si": 14, "O_O_bonds": 0}, "structure_from_the_learned_potentials": {"cell_angstrom": [10.5, 10.5, 30.0], "elements": "O O Si O Si O O O O O Si Si O O O O O O O Si O O Si O O O O O Si O O O O Si O Si O Si O O Si O O O Si O O O Si O Si Si Si Si Si O O O O O O O O O Si Si Si Si O Si O Si O O O Hf O O O O O O O Hf Hf O O O O O Hf Hf O O O O O O Hf Hf O O Hf O Hf O O Hf Hf O Hf Hf O O Hf O Hf O O Hf O O O O O O Hf O Hf O O Hf O O O Hf O Hf Hf O O Hf Hf O O O Sn Sn O Te O O Sn O O O O Te O O Te O O O O Te O Sn", "tags": "111011001000011111000100110010101011101010011011010000000011000001111111212212121112222111212211112111111221122112221222212122221122111211222112111111111111111111111111", "positions_angstrom": [[1.65, 7.071, 14.703], [10.499, 3.984, 9.838], [1.045, 0.605, 9.272], [2.556, 7.418, 8.888], [3.049, 3.238, 14.199], [6.994, 8.153, 14.101], [2.048, 0.667, 8.06], [3.734, 3.728, 6.127], [1.292, 9.658, 9.975], [0.396, 8.59, 7.843], [4.088, 7.032, 8.537], [5.14, 9.681, 7.008], [4.251, 5.845, 7.45], [4.211, 8.518, 14.793], [7.298, 2.53, 14.22], [9.125, 2.032, 10.766], [0.349, 7.312, 10.181], [0.504, 5.8, 12.258], [7.866, 5.01, 7.738], [4.957, 4.532, 6.811], [5.914, 10.472, 8.21], [10.091, 0.896, 8.592], [1.022, 4.642, 8.701], [4.654, 8.32, 7.747], [8.017, 0.019, 9.758], [6.479, 8.662, 10.269], [7.579, 8.41, 8.039], [7.849, 2.363, 8.477], [0.082, 2.711, 10.901], [9.134, 9.117, 5.966], [0.285, 2.759, 12.48], [1.551, 3.405, 7.789], [6.976, 4.249, 10.116], [1.189, 8.236, 9.191], [3.484, 7.079, 16.904], [10.002, 6.704, 11.382], [6.476, 6.367, 11.76], [7.139, 3.821, 8.557], [3.192, 4.466, 15.394], [9.204, 5.132, 5.595], [0.173, 2.399, 14.064], [6.347, 9.361, 5.933], [3.873, 10.435, 6.335], [2.259, 5.047, 9.739], [6.558, 5.374, 15.984], [7.524, 7.031, 5.852], [8.053, 4.364, 12.542], [9.898, 1.01, 14.516], [2.306, 0.413, 6.477], [5.168, 8.627, 12.368], [7.704, 5.474, 6.189], [7.001, 9.549, 9.033], [0.225, 5.644, 5.982], [2.143, 3.384, 6.247], [7.676, 8.526, 6.413], [5.615, 3.677, 8.028], [6.231, 4.824, 5.783], [2.024, 1.841, 5.744], [4.676, 6.872, 10.048], [1.284, 1.748, 10.377], [0.423, 7.21, 5.526], [0.58, 5.734, 7.576], [1.295, 9.807, 5.811], [1.266, 4.502, 5.418], [0.193, 8.676, 6.251], [5.637, 7.623, 11.162], [7.508, 5.21, 11.291], [8.747, 1.371, 9.352], [8.779, 5.982, 10.666], [8.167, 3.852, 14.077], [9.717, 3.608, 14.567], [5.489, 9.013, 13.933], [9.13, 6.87, 22.747], [2.726, 2.953, 18.464], [7.38, 9.622, 24.521], [5.633, 8.334, 24.141], [3.9, 0.172, 20.84], [2.134, 4.35, 22.558], [0.351, 6.718, 17.071], [3.884, 1.94, 24.58], [2.008, 8.185, 18.679], [4.8, 5.019, 18.618], [7.251, 5.479, 20.721], [9.136, 3.091, 24.146], [0.382, 0.506, 23.047], [5.638, 4.342, 22.561], [0.386, 1.94, 24.574], [9.324, 7.841, 12.354], [0.282, 0.269, 20.879], [9.111, 0.166, 18.794], [9.131, 8.334, 24.14], [9.114, 9.344, 20.435], [3.877, 9.624, 24.515], [7.381, 7.182, 24.568], [4.438, 1.719, 16.817], [2.033, 0.436, 19.02], [3.923, 5.504, 20.907], [5.62, 7.607, 19.08], [7.382, 5.751, 23.041], [7.37, 1.526, 19.309], [7.563, 0.301, 20.939], [3.716, 8.182, 20.626], [5.59, 9.178, 20.461], [3.871, 2.865, 20.704], [2.096, 9.462, 20.462], [3.879, 7.184, 24.567], [3.882, 4.379, 24.513], [2.27, 4.087, 20.396], [0.262, 1.481, 19.157], [0.378, 9.625, 24.512], [3.88, 5.753, 23.041], [7.516, 6.774, 19.119], [5.65, 2.611, 18.902], [7.386, 1.938, 24.582], [3.883, 0.506, 23.053], [0.384, 4.381, 24.509], [3.774, 6.74, 19.163], [5.636, 9.592, 22.563], [2.133, 6.872, 22.743], [5.636, 3.088, 24.148], [2.135, 1.62, 22.759], [7.574, 1.394, 16.785], [5.632, 6.866, 22.751], [9.125, 7.973, 18.869], [2.13, 9.596, 22.557], [9.134, 4.345, 22.558], [2.135, 3.092, 24.143], [5.635, 1.617, 22.766], [4.031, 1.19, 18.965], [0.421, 8.228, 20.637], [9.133, 1.62, 22.762], [7.384, 0.503, 23.054], [0.334, 5.493, 20.934], [5.489, 6.108, 15.056], [0.557, 3.006, 20.435], [2.131, 8.336, 24.137], [5.936, 3.862, 16.296], [5.534, 4.01, 20.436], [0.381, 5.755, 23.036], [7.387, 4.378, 24.516], [9.126, 9.595, 22.561], [9.125, 4.094, 20.439], [0.3, 6.712, 19.226], [0.382, 7.185, 24.563], [5.851, 0.103, 19.082], [2.806, 3.814, 12.717], [4.129, 3.71, 17.225], [5.87, 1.776, 15.358], [4.02, 9.739, 17.797], [9.236, 0.49, 16.42], [7.076, 6.163, 17.264], [7.85, 5.12, 15.028], [2.382, 5.397, 11.684], [0.143, 1.512, 17.061], [7.323, 2.976, 20.757], [5.981, 10.479, 14.389], [4.362, 2.361, 14.191], [2.686, 8.834, 16.93], [9.055, 2.68, 18.98], [1.675, 2.455, 14.648], [10.496, 6.427, 15.31], [3.562, 6.51, 12.728], [2.051, 5.574, 19.018], [7.41, 8.248, 20.7], [9.609, 8.228, 15.055], [8.601, 9.005, 13.638], [9.193, 5.445, 18.987], [3.629, 6.534, 14.764]]}, "structure_after_r2SCAN": {"cell_angstrom": [10.5, 10.5, 30.0], "elements": "O O Si O Si O O O O O Si Si O O O O O O O Si O O Si O O O O O Si O O O O Si O Si O Si O O Si O O O Si O O O Si O Si Si Si Si Si O O O O O O O O O Si Si Si Si O Si O Si O O O Hf O O O O O O O Hf Hf O O O O O Hf Hf O O O O O O Hf Hf O O Hf O Hf O O Hf Hf O Hf Hf O O Hf O Hf O O Hf O O O O O O Hf O Hf O O Hf O O O Hf O Hf Hf O O Hf Hf O O O Sn Sn O Te O O Sn O O O O Te O O Te O O O O Te O Sn", "tags": "111011001000011111000100110010101011101010011011010000000011000001111111212212121112222111212211112111111221122112221222212122221122111211222112111111111111111111111111", "positions_angstrom": [[1.569, 7.284, 14.503], [10.472, 4.002, 9.814], [1.043, 0.614, 9.277], [2.556, 7.418, 8.888], [2.945, 3.413, 14.075], [7.023, 8.462, 14.02], [2.048, 0.667, 8.06], [3.734, 3.728, 6.127], [1.274, 9.66, 9.975], [0.396, 8.59, 7.843], [4.088, 7.032, 8.537], [5.14, 9.681, 7.008], [4.251, 5.845, 7.45], [4.161, 8.735, 14.671], [7.246, 2.703, 14.093], [9.122, 2.029, 10.751], [0.367, 7.277, 10.143], [0.333, 5.934, 12.253], [7.866, 5.01, 7.738], [4.957, 4.532, 6.811], [5.914, 10.472, 8.21], [10.095, 0.904, 8.58], [1.022, 4.642, 8.701], [4.654, 8.32, 7.747], [8.032, 0.009, 9.745], [6.482, 8.661, 10.256], [7.579, 8.41, 8.039], [7.849, 2.363, 8.477], [0.064, 2.742, 10.889], [9.134, 9.117, 5.966], [0.228, 2.867, 12.455], [1.551, 3.405, 7.789], [6.962, 4.256, 10.106], [1.189, 8.236, 9.191], [3.309, 7.352, 16.675], [9.874, 6.817, 11.302], [6.441, 6.383, 11.767], [7.139, 3.821, 8.557], [3.082, 4.678, 15.224], [9.204, 5.132, 5.595], [0.111, 2.486, 14.037], [6.347, 9.361, 5.933], [3.873, 10.435, 6.335], [2.233, 5.071, 9.722], [6.443, 5.612, 15.727], [7.524, 7.031, 5.852], [8.164, 4.476, 12.45], [9.804, 1.098, 14.382], [2.306, 0.413, 6.477], [5.15, 8.698, 12.303], [7.704, 5.474, 6.189], [7.001, 9.549, 9.033], [0.225, 5.644, 5.982], [2.143, 3.384, 6.247], [7.676, 8.526, 6.413], [5.615, 3.677, 8.028], [6.231, 4.824, 5.783], [2.024, 1.841, 5.744], [4.699, 6.868, 10.022], [1.262, 1.759, 10.382], [0.423, 7.21, 5.526], [0.58, 5.734, 7.576], [1.295, 9.807, 5.811], [1.266, 4.502, 5.418], [0.193, 8.676, 6.251], [5.616, 7.64, 11.154], [7.49, 5.269, 11.236], [8.75, 1.369, 9.344], [8.685, 6.099, 10.528], [8.164, 3.994, 14.0], [9.682, 3.719, 14.558], [5.464, 9.206, 13.832], [8.902, 7.179, 22.465], [2.537, 3.263, 18.204], [7.153, 9.932, 24.238], [5.405, 8.643, 23.858], [3.672, 0.461, 20.56], [1.907, 4.659, 22.275], [0.14, 7.037, 16.794], [3.657, 2.249, 24.297], [1.776, 8.502, 18.37], [4.626, 5.338, 18.364], [7.034, 5.79, 20.443], [8.909, 3.4, 23.863], [0.154, 0.815, 22.764], [5.411, 4.651, 22.278], [0.158, 2.249, 24.292], [9.199, 8.053, 12.123], [0.043, 0.58, 20.583], [8.906, 0.446, 18.48], [8.903, 8.644, 23.857], [8.889, 9.631, 20.171], [3.65, 9.933, 24.233], [7.154, 7.492, 24.285], [4.264, 1.977, 16.574], [1.825, 0.737, 18.75], [3.707, 5.812, 20.63], [5.402, 7.922, 18.818], [7.154, 6.06, 22.758], [7.137, 1.844, 19.032], [7.377, 0.616, 20.643], [3.477, 8.479, 20.348], [5.359, 9.472, 20.192], [3.659, 3.175, 20.455], [1.869, 9.755, 20.186], [3.652, 7.494, 24.284], [3.654, 4.689, 24.23], [2.068, 4.396, 20.131], [0.082, 1.808, 18.908], [0.15, 9.934, 24.229], [3.653, 6.062, 22.758], [7.294, 7.08, 18.84], [5.414, 2.929, 18.632], [7.159, 2.247, 24.299], [3.655, 0.815, 22.77], [0.156, 4.69, 24.226], [3.567, 7.04, 18.896], [5.408, 9.902, 22.28], [1.905, 7.182, 22.46], [5.409, 3.397, 23.865], [1.907, 1.929, 22.476], [7.348, 1.598, 16.641], [5.404, 7.176, 22.468], [8.899, 8.283, 18.581], [1.902, 9.905, 22.275], [8.907, 4.654, 22.275], [1.908, 3.401, 23.861], [5.408, 1.926, 22.483], [3.804, 1.466, 18.699], [0.201, 8.528, 20.354], [8.905, 1.93, 22.479], [7.156, 0.812, 22.772], [0.096, 5.804, 20.644], [5.414, 6.299, 14.708], [0.359, 3.328, 20.162], [1.904, 8.646, 23.854], [5.815, 4.122, 16.089], [5.32, 4.321, 20.186], [0.154, 6.064, 22.753], [7.159, 4.688, 24.233], [8.899, 9.905, 22.278], [8.906, 4.407, 20.162], [0.078, 7.01, 18.939], [0.155, 7.494, 24.28], [5.629, 0.413, 18.834], [2.634, 3.984, 12.608], [4.021, 3.962, 17.029], [5.753, 1.998, 15.174], [3.806, 10.013, 17.556], [8.993, 0.628, 16.351], [6.866, 6.497, 16.975], [7.79, 5.302, 14.872], [2.212, 5.574, 11.624], [-0.095, 1.724, 16.831], [7.096, 3.29, 20.474], [5.876, 10.712, 14.205], [4.305, 2.61, 13.965], [2.512, 9.11, 16.65], [8.852, 2.96, 18.738], [1.637, 2.553, 14.579], [10.373, 6.726, 15.033], [3.443, 6.712, 12.559], [1.84, 5.89, 18.755], [7.19, 8.55, 20.426], [9.675, 8.59, 14.722], [8.57, 9.32, 13.368], [8.968, 5.742, 18.695], [3.539, 6.76, 14.591]]}, "run_times": ["melt and quench of 2 cells with the learned potential PET-MAD, 64 runs (168 atoms): 2,907 to 5,144 s each on 4 vCPUs (AMD EPYC).", "r²SCAN relaxation, 128 runs (168 atoms): 144 to 926 s each on 16 vCPUs (AMD EPYC, Intel Xeon).", "HSE06 single point, 4 runs (168 atoms): 432 to 620 s each on 16 vCPUs (AMD EPYC)."]}